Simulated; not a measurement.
{"formula": "La5Ga5Al2", "space_group": "C2/m", "property": "electric field gradients and quadrupole couplings", "method": {"name": "r²SCAN", "program": "dft", "known_error": "In our tests on 74 crystals, 83 quadrupole couplings of various elements lay typically 10% from the measured ones, and within 25% four times in five, though small ones can be far off."}, "notes": ["The gradients are for atoms at rest. Vzz is the tensor's principal value of largest size. A coupling is the size of eQVzz/h, for the isotope's tabulated quadrupole moment Q (Stone, IAEA, INDC(NDS)-0833, 2021). A site's number counts its element's sites in the structure's order."], "caution": "Some of these results are doubtful; see the notes after them.", "structure": {"cell": {"a": 15.601, "b": 4.263, "c": 11.483, "beta": 124.84}, "sites": [["La", "2a", 0, 0, 0], ["La", "4i", 0.3054, 0, 0.4059], ["La", "4i", 0.3704, 0, 0.1881], ["Ga", "2c", 0, 0, 0.5], ["Ga", "4i", 0.0681, 0, 0.3416], ["Ga", "4i", 0.3084, 0, 0.874], ["Al", "4i", 0.3931, 0, 0.739]], "relaxed_in": "r²SCAN", "starting_structure": "a calculated one from the Alexandria database"}, "values": {"sites": {"La1": {"Vzz_1e21_V_per_m2": -7.75, "asymmetry": 0.95, "isotope": "139La", "quadrupole_coupling_size_MHz": 38.6, "highest_NQR_line_MHz": 7.48}, "La2": {"Vzz_1e21_V_per_m2": 19.5, "asymmetry": 0.06, "isotope": "139La", "quadrupole_coupling_size_MHz": 97.1, "highest_NQR_line_MHz": 20.8}, "La3": {"Vzz_1e21_V_per_m2": 16.5, "asymmetry": 0.46, "isotope": "139La", "quadrupole_coupling_size_MHz": 82.0, "highest_NQR_line_MHz": 17.2}, "Ga1": {"Vzz_1e21_V_per_m2": -4.47, "asymmetry": 0.39, "isotope": "69Ga", "quadrupole_coupling_size_MHz": 18.5, "highest_NQR_line_MHz": 9.47}, "Ga2": {"Vzz_1e21_V_per_m2": 4.31, "asymmetry": 0.01, "isotope": "69Ga", "quadrupole_coupling_size_MHz": 17.8, "highest_NQR_line_MHz": 8.91}, "Ga3": {"Vzz_1e21_V_per_m2": -3.75, "asymmetry": 0.65, "isotope": "69Ga", "quadrupole_coupling_size_MHz": 15.5, "highest_NQR_line_MHz": 8.27}, "Al": {"Vzz_1e21_V_per_m2": -0.69, "asymmetry": 0.33, "Vzz_axis": "along c", "isotope": "27Al", "quadrupole_coupling_size_MHz": 2.44, "highest_NQR_line_MHz": 0.717}}}, "ground_state": {"method": "r²SCAN", "program": "dft", "energy_above_hull_meV_per_atom": 84, "magnetic_order": "none"}, "notes_on_the_results": {"notes": ["By Löwdin's projections, Al's p orbital along the axis of Vzz holds 0.74 electrons, and the two across it 0.74 each on average. These counts move charge from anions to cations, so they compare only between sites with like neighbours, and to about 0.03 electron. In our tests an imbalance of under 0.2 electron followed the gradient poorly.", "At La1, La2, La3, Ga1, Ga2 and Ga3, a coarser mesh of k-points may change the gradient by up to a quarter, or by 0.04 × 10²¹ V/m² where it is small.", "Where the asymmetry is near 1, Vzz's sign and axis say little."]}, "run_times": {"this_property": ["r²SCAN single point with electric field gradients, 2 runs (12 atoms): 20 s (300 k-points) and 25 s (640 k-points) on 16 vCPUs.", "r²SCAN single point (12 atoms, 300 k-points): 19 s on 16 vCPUs (AMD EPYC).", "Together these used 17 vCPU-minutes."]}}